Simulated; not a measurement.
{"formula": "Y6CrSi2S14", "space_group": "P1", "property": "band gap", "method": {"name": "HSE06, without phonons or spin–orbit coupling", "program": "dft", "known_error": "In our tests on 44 magnetic insulators of 3d metals, HSE06 missed the measured gap, mostly an edge of absorption, by 0.7 eV on average, and was usually too wide."}, "notes": ["Whether the gap is direct is judged in the zone of the magnetic cell, which is twice as large as the crystal's primitive cell and folds its bands.", "HSE06 can open a false gap in a magnetic chalcogenide, pnictide or intermetallic compound of V, Cr, Fe, Co or Ni that is really a metal, or make a real gap far too wide: in one of our tests three times the measured one.", "The remaining notes are on the crystal's structure and ground state.", "r²SCAN can choose the wrong magnetic order, or give one to a crystal that really has none."], "caution": "The crystal's structure or ground state is in some doubt; see the notes after the results.", "values": {"band_gap_eV": 1.7, "gap_type": "indirect, but nearly direct", "least_direct_gap_eV": 1.73}, "structure": {"cell": {"a": 5.683, "b": 9.769, "c": 9.865, "alpha": 60.6, "beta": 89.62, "gamma": 89.98}, "sites": [["Y", "1a", 0, 0, 0], ["Y", "1a", 0.0005, 0.8987, 0.5878], ["Y", "1a", 0.0033, 0.482, 0.0967], ["Y", "1a", 0.5025, 0.3586, 0.8635], ["Y", "1a", 0.5047, 0.2547, 0.4543], ["Y", "1a", 0.506, 0.7696, 0.3579], ["Cr", "1a", 0.286, 0.1279, 0.2236], ["Si", "1a", 0.4123, 0.7951, 0.8936], ["Si", "1a", 0.9196, 0.4588, 0.5586], ["S", "1a", 0.0348, 0.2906, 0.9669], ["S", "1a", 0.0514, 0.2166, 0.3781], ["S", "1a", 0.0524, 0.8857, 0.3181], ["S", "1a", 0.2645, 0.0223, 0.7516], ["S", "1a", 0.2638, 0.7126, 0.1195], ["S", "1a", 0.2651, 0.6489, 0.8116], ["S", "1a", 0.2884, 0.4617, 0.5567], ["S", "1a", 0.5184, 0.3713, 0.1373], ["S", "1a", 0.5206, 0.0403, 0.0701], ["S", "1a", 0.5367, 0.9632, 0.4857], ["S", "1a", 0.7699, 0.2315, 0.701], ["S", "1a", 0.7703, 0.6071, 0.6378], ["S", "1a", 0.7733, 0.5415, 0.3327], ["S", "1a", 0.7815, 0.7922, 0.8972]], "relaxed_in": "r²SCAN", "starting_structure": "a calculated one from the Materials Project"}, "ground_state": {"method": "r²SCAN", "program": "dft", "energy_above_hull_meV_per_atom": 0, "band_gap_eV": 0.58, "magnetic_order": "antiferromagnetic"}, "notes_on_the_results": {"notes": ["The remaining notes are on the crystal's structure and ground state.", "The crystal's relaxation began in space group P3 with 23 atoms in the primitive cell, and didn't keep that symmetry."]}, "run_times": {"this_property": ["HSE06 single point with band energies (46 atoms, 8 k-points, bands at 6 k-points, spin-polarised): 5.1 min on 32 vCPUs (AMD EPYC)."]}}